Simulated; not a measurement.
{"material": "amorphous In₉₄Zn₆ oxide", "nominal_atomic_percent": {"In": 38.06, "O": 59.51, "Zn": 2.43}, "how_its_cells_were_made": "The learned potential PET-MAD-S 1.6 cooled 6 melts of about 100 atoms (starting temperature 3300 to 3600 K) at 75 to 240 K/ps, with its pressure corrected to DFT's, to 45% of their starting temperature, and then to 300 K in a few ps. VASP, in r²SCAN+rVV10 without spin, then relaxed each glass's atoms and volume at 0 K. Springs kept the hot anions from pairing. So fast a quench leaves more disorder than a real glass has, and the composition may really crystallise or unmix.", "cells": 6, "density": {"method": "The volume that VASP's r²SCAN+rVV10 gave after the learned potential's quench.", "known_error": "It was 4% from the measured density (root mean square) in 45 oxide glasses and dense films.", "g_per_cm3": 6.79}, "thermal_conductivity": {"method": "Calculated by the harmonic theory of Allen and Feldman, in r²SCAN+rVV10 without spin, by our plane-wave PAW DFT code. That relaxed each cell's atoms again at its volume, to 0.003 eV/Å, and found its force constants by perturbation theory, at 500 eV and Γ. They were interpolated to 4×4×4 wavevectors, with the long-ranged forces of the Born charges. A mode's diffusivity sums its couplings to the others by the heat flux, and we gave that sum's delta function a Gaussian's standard deviation of 0.97 to 0.99 meV, which is four spacings of the lower half of the modes. The modes have Bose–Einstein statistics, and the structure is frozen at every temperature. Anharmonicity, the long free paths of sound waves, any electrons' heat and a film's interfaces are left out.", "known_error": "It usually reads low, and it failed its check on films. For about 55 bulk oxide glasses at room temperature, it gave a median 0.8 of the measured value, and 0.65 to 1.1 for eight in ten. About a quarter of those were measured as diffusivities, which we multiplied by our own heat capacities. For 19 oxide and nitride films the median was 0.8 too, but that range was 0.5 to 1.6, and it predicted the changes between one laboratory's films no better than assuming none. In–Zn and In–Ga–Zn oxides read 0.45 to 0.75, and no oxide of Hf or Zr could be checked. Other temperatures are nearly unchecked, and the cold values can be much lower still, as Si₃N₄'s was at 100 K.", "numerical_tests": "In tests on three to fourteen oxide cells each, other k-points, a higher cutoff or HSE06 moved the value at 300 K by under 2%. Twice the atoms moved Al₂O₃'s by 2%, and SiO₂'s by −1 ± 8%. VASP's force constants, with our own sum, agreed within 3% in two cells.", "cautions": ["Some of these results are doubtful; see the notes after them."], "at_300_k_w_per_m_k": 0.805, "its_standard_error_over_the_cells": 0.01, "by_cell_at_300_k_w_per_m_k": {"1": 0.766, "2": 0.83, "3": 0.804, "4": 0.814, "5": 0.764, "6": 0.849}, "thermal_diffusivity_at_300_k_mm2_per_s": 0.325, "by_temperature_w_per_m_k": {"100 K": 0.457, "150 K": 0.598, "200 K": 0.695, "250 K": 0.76, "300 K": 0.805, "400 K": 0.857, "500 K": 0.885, "600 K": 0.901}, "notes_on_the_results": {"cautions": ["In cells 1 and 5, the Bragg reflections are near or over our limit for a glass, so there may be some crystalline order."]}}, "minimum_thermal_conductivity": {"method": "Cahill and Pohl's formula, for comparison, with the speeds of sound from Voigt's averages of VASP's r²SCAN+rVV10 elastic constants. For those a learned potential proposed how the ions follow a strain.", "known_error": "For about 75 oxides and nitrides, the value at 300 K was a median 1.0 times the measured one, and 0.7 to 1.6 for eight in ten. Such cells' Young's moduli average about a fifth under the measured ones, so the speeds are probably a tenth low.", "longitudinal_and_transverse_speeds_km_per_s": [4.92, 2.45], "at_300_k_w_per_m_k": 0.87, "at_high_temperature_w_per_m_k": 0.97}, "thermodynamics": {"method": "Our harmonic sums over the same r²SCAN+rVV10 modes of our DFT code, at constant volume.", "known_error": "They weren't checked against measurements. They leave out anharmonicity, expansion, the glass transition and the configurational entropy.", "heat_capacity_j_per_g_k": {"100 K": 0.168, "150 K": 0.242, "200 K": 0.297, "250 K": 0.337, "300 K": 0.364, "400 K": 0.398, "500 K": 0.417, "600 K": 0.428}, "vibrational_entropy_at_300_k_j_per_k_and_mole_of_atoms": 22.7, "zero_point_energy_mev_per_atom": 59.3}, "vibrations": {"method": "Our sums over the same harmonic r²SCAN+rVV10 modes and Allen–Feldman diffusivities of our DFT code, with the cells pooled. A participation ratio is 1 where all atoms share a mode's energy equally.", "known_error": "They weren't checked against measurements. In four cells of various glasses, VASP's wavenumbers agreed within about 5 cm⁻¹ (root mean square). So small a cell describes the lowest band poorly, and overstates a localised mode's participation ratio.", "columns": ["per cent of the modes", "their mean diffusivity in mm²/s", "per cent of the conductivity at 300 K", "their mean participation ratio at Γ", "per cent of the infrared intensity at Γ, by the Born charges of every cell"], "by_wavenumber_per_cm": {"0 to 50": [2.0, 0.882, 6.8, 0.2, 0.4], "50 to 100": [10.2, 0.467, 18.0, 0.29, 1.2], "100 to 150": [13.0, 0.413, 20.1, 0.32, 2.2], "150 to 200": [9.9, 0.375, 13.5, 0.34, 3.9], "200 to 250": [8.3, 0.239, 7.0, 0.34, 5.3], "250 to 300": [7.0, 0.193, 4.5, 0.3, 11.3], "300 to 350": [7.2, 0.245, 5.5, 0.27, 14.3], "350 to 400": [6.9, 0.302, 6.2, 0.28, 17.6], "400 to 450": [6.9, 0.3, 5.7, 0.28, 16.8], "450 to 500": [6.9, 0.269, 4.7, 0.28, 10.7], "500 to 550": [6.9, 0.25, 4.0, 0.27, 7.1], "550 to 600": [6.3, 0.196, 2.6, 0.23, 4.0], "600 to 650": [5.0, 0.119, 1.2, 0.14, 3.0], "650 to 700": [2.7, 0.057, 0.3, 0.06, 1.6], "700 to 750": [0.8, 0.013, 0.0, 0.02, 0.7], "750 to 800": [0.1, 0.003, 0.0, 0.02, 0.0]}}, "dielectric_response": {"method": "Perturbation theory in r²SCAN+rVV10 by our DFT code, on a shifted 2×2×2 mesh, with the ions' part from the harmonic modes at Γ. One soft mode can dominate that part in a cell, so these are medians over every cell.", "known_error": "These weren't themselves checked against measurements. In 356 oxide cells both constants were a median 2% above those of a method in VASP, whose static constant erred by about 25% against measured oxides. That one was 1.6 to 1.8 times too high for five of nine films with much La or Zr, and only 0.4 to 0.6 of the four highest measured constants, those of Nb₂O₅, SrTa₂O₆, LaLuO₃ and a bismuth borate.", "electronic_dielectric_constant": 4.56, "static_dielectric_constant": 16.6, "mean_born_charges_e": {"In": 3.25, "O": -2.16, "Zn": 2.16}}, "notes_on_the_results": {"remarks": ["5 of the 6 melts showed Bragg peaks at first, and ended amorphous only when cooled again, faster."]}, "run_times": ["r²SCAN+rVV10 relaxation, perturbation theory with a field and Allen–Feldman sums in our DFT code, 6 runs (99 to 101 atoms): 649 to 919 s each on 16 vCPUs (AMD EPYC, Intel Xeon)."]}